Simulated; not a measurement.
{"formula": "Zr3In2Al", "space_group": "P4/mmm", "property": "relaxed structure and formation energy", "method": {"name": "r²SCAN", "program": "dft", "known_error": "On alloys and other crystals with few anions or none in our tests, it missed measured formation enthalpies by 0.05 eV per atom and volumes by 1.5% on average. Its competing phases and elements may have used any of our builds. Put on one zero, their energies agreed within 0.13 meV per atom in nine of ten, but about one magnetic run in fifty ended in another state."}, "notes": ["A learned potential took the relaxation's first steps, and DFT finished it. No distortion of lower symmetry was looked for, except any that an order of spins or orbitals brings, so the crystal may be unstable against one.", "The hull is built from a list of measured and predicted phases of these elements, in the same method. Most of those were relaxed by a learned potential and then loosely by DFT, which in a few left the potential's cell as it was.", "In our tests the cohesive energies of 22 transition metals missed by 0.4 eV per atom on average, and a compound carries its elements' errors in proportion.", "The states at the Fermi level are averaged over about 0.1 eV.", "A label such as Zr1 counts that element's sites, in the structure's order.", "The formation energy is relative to ω-Zr (lower in r²SCAN than its usual form), tetragonal In and fcc Al.", "Our list of phases has no other structure of this formula, so none was compared."], "values": {"formation_energy_eV_per_atom": -0.452, "energy_above_hull_meV_per_atom": 18, "cohesive_energy_eV_per_atom": 4.7, "band_gap_eV": 0.0, "states_at_fermi_level_per_eV_per_atom": 0.61, "unenhanced_sommerfeld_coefficient_mJ_per_K2_per_mol_of_atoms": 1.44, "density_g_per_cm3": 6.98, "volume_Å3_per_atom": 21.04, "magnetic_order": "none", "dimensions_of_bonding": 3, "is_polar": false, "nearest_neighbours_Å": {"Zr–Al": 2.97, "In–In": 3.11, "Zr–Zr": 3.11}, "neighbours": {"Zr1": "4 Zr at 3.11 Å and 8 In at 3.14 Å [cuboctahedron]", "Zr2": "4 Al at 2.97 Å, 4 Zr at 3.11 Å and 4 In at 3.17 Å [cuboctahedron]", "In": "4 In at 3.11 Å and 8 Zr (4 at 3.14 and 4 at 3.17 Å) [cuboctahedron]", "Al": "8 Zr at 2.97 Å and 4 Al at 3.11 Å [cuboctahedron]"}, "lowest_mixture_of_other_formulas": [{"formula": "ZrIn", "space_group": "P4/mmm", "share_of_atoms": 0.667, "formation_energy_eV_per_atom": -0.434, "structure_is_from": "the Materials Project"}, {"formula": "Zr6Al7", "space_group": "R-3m", "share_of_atoms": 0.217, "formation_energy_eV_per_atom": -0.558, "structure_is_by_analogy": true}, {"formula": "Zr4Al3", "space_group": "P6/mmm", "share_of_atoms": 0.117, "formation_energy_eV_per_atom": -0.512, "structure_is_from": "the Materials Project"}], "energy_above_that_mixture_meV_per_atom": 18}, "structure": {"cell": {"a": 3.109, "c": 13.056}, "sites": [["Zr", "1a", 0, 0, 0], ["Zr", "2g", 0, 0, 0.3471], ["In", "2h", 0.5, 0.5, 0.1719], ["Al", "1d", 0.5, 0.5, 0.5]], "relaxed_in": "r²SCAN", "before_relaxation": {"source": "a calculated one from the Alexandria database", "space_group": "P4/mmm", "cell": {"a": 3.111, "c": 13.158}, "sites": [["Zr", "1a", 0, 0, 0], ["Zr", "2g", 0, 0, 0.3478], ["In", "2h", 0.5, 0.5, 0.1726], ["Al", "1d", 0.5, 0.5, 0.5]]}}, "notes_on_the_results": {"notes": ["The relaxed crystal is itself among the listed phases, one from Alexandria.", "No lower state came from starting with parallel or opposed spins."]}, "run_times": {"relaxation_and_ground_state": ["The learned potential PET-MAD, first guess at the structure, which DFT may not use (6 atoms): 15 s on 4 vCPUs (Intel Xeon).", "r²SCAN single point, 12 runs: from 3 s (6 atoms, 256 k-points, light settings) to 18 s (12 atoms, 128 k-points, spin-polarised, light settings) on 4 vCPUs, summing to 2.2 min.", "r²SCAN relaxation, 2 runs (6 atoms, 4 steps): 7 s (288 k-points) and 16 s (676 k-points) on 4 vCPUs (Intel Xeon).", "r²SCAN single point with band energies (6 atoms, 324 k-points, bands at 198 k-points): 17 s on 4 vCPUs (AMD EPYC).", "Together these used 13 vCPU-minutes."]}}